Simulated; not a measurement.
{"formula": "Ba2LaTaO6", "space_group": "C2/m", "property": "point defect", "of": {"defect": "Ta vacancy"}, "method": {"name": "HSE06 supercell at one k-point, with the atoms held where r²SCAN left them after a search in PBEsol, and corrected for its size", "program": "VASP 6.6.1, with our DFT code for the band gap and the permittivities, and pydefect 0.10.1 for the correction", "known_error": "This sort of defect wasn't checked systematically, but donors' levels deeper than 0.1 eV were 0.3 eV from measured ones on average, and anion vacancies' 0.5 eV; it binds localised holes less deeply than our study in r²SCAN, by up to 2 eV in the widest gaps."}, "notes": ["Charges from +3 to −5 were calculated, in a supercell of 60 atoms whose images lie 10.5 Å apart. There, at one mean-value k-point, away from Γ, VASP relaxed 77 defect structures with PBEsol, and then, with r²SCAN, the best at each charge that the defect held. A relaxation stops, often at its first step in the second functional, once it is predicted to gain under 4 meV more in the first or 8 meV in the second, and that gain is counted. One that runs out of steps may have up to 50 meV left. The size correction (after Kumagai and Oba) uses a static permittivity of 30 to 48 by axis.", "Only the nearest neighbours are listed, so longer bonds may be left out.", "In such a compound of Ta, HSE06's gap may be too wide as well as too narrow, and the levels' depths err with it.", "The remaining notes are on the crystal's structure and ground state.", "In a wide-gap oxide of Ti, V, Nb, Ta, Mo or W, the gap in r²SCAN is typically 0 to 15% below the measured edge of absorption, by our tests."], "caution": "Some of these results are doubtful; see the notes after them.", "structure": {"cell": {"a": 10.533, "b": 6.094, "c": 6.169, "beta": 125.14}, "sites": [["Ba", "4i", 0.2479, 0, 0.7412], ["La", "2a", 0, 0, 0], ["Ta", "2d", 0, 0.5, 0.5], ["O", "4i", 0.2738, 0, 0.2023], ["O", "8j", 0.0394, 0.269, 0.3145]], "relaxed_in": "r²SCAN", "starting_structure": "a calculated one from the Materials Project"}, "values": {"host_band_gap_eV": 5.1, "stable_charges": null, "transition_levels": [{"charges": "+3/+2", "above_valence_band_eV": null, "below_conduction_band_eV": null}, {"charges": "+2/-1", "above_valence_band_eV": null, "below_conduction_band_eV": null}, {"charges": "-1/-3", "above_valence_band_eV": null, "below_conduction_band_eV": null}, {"charges": "-3/-5", "above_valence_band_eV": 2.37, "below_conduction_band_eV": 2.73}]}, "ground_state": {"method": "r²SCAN", "program": "our DFT code", "energy_above_hull_meV_per_atom": 0, "magnetic_order": "none"}, "notes_on_the_results": {"notes": ["VASP then ran HSE06 on nine of the defect's structures and on the perfect cell, with the atoms held. Those are the states that were stable in r²SCAN or might become so, and the hybrid hasn't tested any other charge. The valence-band top is the perfect cell's highest level, moved by r²SCAN's step from its k-point to the true top, and the gap of 5.1 eV is HSE06's by our DFT code. These values leave out spin–orbit coupling, which hardly changes the ground state's gap.", "As the Fermi level rises through the gap, the defect's charge seems to go from +3 to +2, then −1, then −3, then −5. (+3/+2) isn't settled, and came out 0.73 eV above the valence-band top and 4.37 eV below the conduction-band bottom. (+2/−1) isn't settled, and came out 1.94 eV above the valence-band top and 3.15 eV below the conduction-band bottom. It takes more than one electron at once (negative U), and there the charge +1 lies 0.87 eV higher and 0 lies 0.50 eV higher. (−1/−3) isn't settled: at a charge of −2, its hole might trap itself in so polar a crystal, and no distortion that would trap it was calculated. Whatever that state's energy, the charges −1 and −3 cross 2.12 eV above the valence-band top and 2.98 eV below the conduction-band bottom. The charge of −1 may not be stable at all, since the state at a charge of −2 may lie lower. (−3/−5) lies 2.37 eV above the valence-band top and 2.73 eV below the conduction-band bottom. It takes more than one electron at once (negative U), and there the charge −4 lies 0.40 eV higher.", "Counting from the valence-band top, the study from r²SCAN's energies, in the same gap, has (+3/+2) at 0.80 eV; (+2/−1) at 1.90 eV; (−1/−3) unsettled at 2.06 eV; (−3/−4) at 2.34 eV; (−4/−5) at 2.34 eV. That study's energy at a charge of −4 isn't plain r²SCAN's, whose self-interaction tends to spread a carrier. The trapped hole's energy is taken from its orbital, as calculated in the same structure without that carrier.", "At a charge of −5, its 6 nearest O (at first 2.00 Å away) move about 0.3 Å outwards. At a charge of −3, one O atom nearby moves 1.0 Å, and then has 1 O at 1.48 Å, while 3 other O atoms move 0.5 to 0.9 Å. At a charge of −1, one O atom nearby moves 1.2 Å, and then has 1 O at 1.49 Å, while 2 other O atoms move 0.9 Å, and 4 atoms have between them formed 2 O–O bonds of 1.49 Å. At a charge of +2, with one unpaired electron and 93% of the atoms' spin on two O, one O atom nearby moves 1.1 Å, and then has 1 O at 1.46 Å, while 5 other O atoms move 0.7 to 1.1 Å, and 6 atoms have between them formed 3 O–O bonds of 1.35 to 1.46 Å. At a charge of +3, one O atom nearby moves 1.5 Å towards the site, and then has 2 O at 1.38 to 1.62 Å, while 2 other O atoms move 0.9 to 1.1 Å, and 6 atoms have between them formed 3 O–O bonds of 1.38 to 1.47 Å.", "At a charge of 0, HSE06 leaves a force of 2.1 eV/Å, net of any in the perfect cell, on an atom of a localised state that misses being stable by 0.50 eV, so that state might gain up to some tenths of an eV by relaxing. With self-interaction taken out, the study in r²SCAN traps a hole 2.34 eV from the valence-band top, at a charge of −4. Methods can differ by half an eV or more on such a carrier, even on one structure.", "At a charge of −1 at least one starting structure didn't settle, or rearranged the whole cell, and is left out. At a charge of −3 or above, the vacancy's holes can bond the anions around it in many ways. So further starting structures brought those anions together, or moved one towards the empty site. The most promising new structures, if any, were also relaxed in r²SCAN, and count where it finds them clearly lower. A still lower one isn't ruled out. At a charge of −5 the correction for the cell's size is 2.7 eV. It takes the charge as a point, and hasn't been tested here at so high a charge, so what rests on that state is less sure than usual."]}, "run_times": {"this_property": ["Our DFT code, r²SCAN single point (10 atoms, 60 k-points): 7 s on 4 vCPUs (AMD EPYC).", "Our DFT code, HSE06 single point with band energies (10 atoms, 3×3×3 k-mesh, bands at 8 k-points): 31 s on 16 vCPUs (AMD EPYC).", "Our DFT code, r²SCAN single point with band energies (10 atoms, 5×5×5 k-mesh, bands at 4 k-points): 15 s on 4 vCPUs (Intel Xeon).", "Our DFT code, r²SCAN DFPT Γ-point phonons, permittivity and Born charges with their ground state (10 atoms, 60 k-points, further k-points of its own for the field's response): 18 s on 16 vCPUs (AMD EPYC).", "pydefect, finite-size charge corrections, 104 runs: 1 to 3 s each on 4 vCPUs, summing to 4.0 min.", "Its runs, timed or not, include those on the perfect crystal, and the semilocal search for the defect's structures."]}}